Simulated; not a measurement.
{"formula": "Rb2ZnSnSe4", "space_group": "I-42m", "property": "band gap", "method": {"name": "HSE06, without phonons or spin–orbit coupling, but for the values that name the coupling", "program": "dft", "known_error": "In our tests on 150 semiconductors to which it gave 1 to 4 eV, HSE06 missed the measured gap by 0.3 eV on average, and was up to about 1 eV too narrow in ionic ones."}, "notes": ["HSE06's band edges were sought on its k-mesh, at points where the ground state's bands lie at or near their edges, and where its own levels pointed to a narrower gap. So a place that symmetry doesn't fix is usually taken from those bands, and is only rough.", "The change that spin–orbit coupling makes to the gap is from HSE06 made self-consistent with it.", "In our tests on 16 gaps under 4 eV, HSE06 with the coupling was 0.2 eV narrower than measured on average, and it can be 1 eV narrower in an ionic crystal.", "Coordinates of k are in the reciprocal axes of the conventional cell."], "values": {"band_gap_eV": 2.76, "gap_type": "indirect", "valence_top_at": "Γ", "conduction_bottom_at": "near k = (0, 0, 0.58)", "least_direct_gap_eV": 2.79, "least_direct_gap_at": "Γ", "band_gap_with_spin_orbit_eV": 2.61, "least_direct_gap_with_spin_orbit_eV": 2.65}, "structure": {"cell": {"a": 8.242, "c": 6.748}, "sites": [["Rb", "4c", 0, 0.5, 0], ["Zn", "2a", 0, 0, 0], ["Sn", "2b", 0, 0, 0.5], ["Se", "8i", 0.1621, 0.1621, 0.2464]], "relaxed_in": "r²SCAN+rVV10", "starting_structure": "a calculated one, made by putting other elements into a structure from the Materials Project or the Crystallography Open Database and relaxing it with the learned potential PET-OMat"}, "ground_state": {"method": "r²SCAN+rVV10", "program": "dft", "energy_above_hull_meV_per_atom": 0, "band_gap_eV": 2.17, "band_gap_with_spin_orbit_eV": 2.04, "magnetic_order": "none"}, "run_times": {"this_property": ["HSE06 single point with band energies, 2 runs (8 atoms): 11 s (3×3×3 k-mesh, bands at 1 k-point) and 25 s (45 k-points, bands at 6 k-points) on 16 vCPUs (Intel Xeon).", "HSE06+SOC single point with band energies (8 atoms, 3×3×3 k-mesh, bands at 1 k-point): 1.7 min on 16 vCPUs (Intel Xeon).", "Together these used 37 vCPU-minutes."]}}